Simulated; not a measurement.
{"material": "Au₂Pb on Ge(110)", "family": "metallic compounds on silicon and germanium", "design": {"semiconductor": "Ge", "face": "(110)", "contact": "Au2Pb"}, "name": "Au₂Pb on Ge(110)", "semiconductor": "Ge", "semiconductor_face": "(110)", "contact": "Au2Pb", "contact_structure": "relaxed from COD 1510457", "contact_space_group": "Fd-3m", "spin": "none, so any magnetic order is left out", "terminating_element": null, "segregated_element": null, "method": "Periodic cells of alternating semiconductor and contact, each with two interfaces and its own orientation of the contact, which takes the strain. The learned potential PET-MAD chose each cell's endings and arrangement. Our DFT code then relaxed all but the semiconductor's middle in r²SCAN (PAW, 480 eV). A barrier joins r²SCAN's Fermi level to the bulk's HSE06 band edges through the electrostatic potential in that middle, with spin–orbit coupling in the valence edge. It and the interface energy are means of the cell's two interfaces. The interface energy is against the bulk semiconductor and the strained contact, whose strain energy is the learned potential's, at the chemical potentials given, which are in the middle of any range that is left free, and against the pure element for any added atoms. That with no reservoir has each cell at the potentials that favour it least, of those that the two crystals allow. A relaxation has settled once its forces are under 0.12 eV/Å and the next step promises under 0.03 eV, or once they are under 0.35 eV/Å and two steps have gained under 0.03 eV.", "check_against_measurements": {"summary": "This method failed its comparison with measurements on such contacts. Against published barriers of 12 compound contacts on Si and Ge, half of them sputtered nitrides and most with one reading, it was 0.30 eV off (root mean square). The difference between two contacts was 0.36 eV off, which is worse than the 0.26 eV of predicting none, and had the right sign in only 7 of 18 pairs that differ by 0.2 eV or more. Three of the nitrides, including the worst miss, had an amorphous layer at the interface, which the calculation lacks, but it fails without them too. SiGe and interface energies are unchecked. So these values are this method's, and aren't known to be a real contact's.", "properties": {}}, "known_limit": "In the comparison with measurements, six of the seven contacts on Ge whose electron barriers were calculated under 0.35 eV measure 0.49 to 0.60 eV. So a low calculated electron barrier on Ge, or a high one for holes, is probably not a real contact's.", "notes": ["every interface is clean and at 0 K; the search lets the outer 3 to 4 Å of each crystal mix, which for a reactive metal can take up most or all of the contact, as that may be only 11 Å thick", "the search is short and can miss the lowest arrangement, and the barriers have no image lowering or band bending", "the k-mesh is shifted to leave out the zone's centre, so states at a band's very edge aren't sampled; a negative barrier means that the Fermi level lies in the band, and its size is rough", "VASP supplied the band edges' small steps from the k-mesh to the true extrema, and the spin–orbit shift"], "caution": "Some of these results are doubtful; see the notes after them.", "electron_barrier_eV": 0.67, "hole_barrier_eV": -0.02, "hse06_band_gap_eV": 0.65, "interface_energy_J_per_m2": 0.51, "interface_energy_with_no_reservoir_J_per_m2": 0.52, "values_are": "means over the cells", "cells_without_a_result": 0, "barrier_standard_error_eV": 0.1, "barrier_standard_error_is": "from the 0.14 eV by which such a contact's cells usually scatter", "chemical_potentials_against_the_elements_eV": {"Ge": 0.0, "Au": -0.04, "Pb": -0.09}, "cells": [{"contact_face": "(100)", "contact_strains_percent": [5.9, -0.2], "area_angstrom2": 68.3, "formula": "Au28Ge78Pb16", "electron_barrier_eV": 0.67, "hole_barrier_eV": -0.02, "interface_energy_J_per_m2": 0.47, "k_mesh": [6, 2, 1], "largest_force_eV_per_angstrom": 0.053, "relaxation_settled": true, "thickest_mixed_layer_angstrom": 0.0, "contact_atoms": 44, "contact_atoms_over_3.6_angstrom_from_the_semiconductors": 28, "structure_from_the_learned_potential": {"lattice_angstrom": [[0.0, 5.676, 0.0], [-12.04, 0.0, 0.0], [-3.013, -0.013, 40.743]], "species": ["Au", "Au", "Au", "Au", "Pb", "Pb", "Au", "Au", "Au", "Au", "Pb", "Pb", "Ge", "Ge", "Ge", "Ge", "Ge", "Ge", "Ge", "Ge", "Ge", "Ge", "Ge", "Ge", "Ge", "Ge", "Ge", "Ge", "Ge", "Ge", "Ge", "Ge", "Ge", "Ge", "Ge", "Ge", "Ge", "Ge", "Ge", "Ge", "Ge", "Ge", "Ge", "Ge", "Ge", "Ge", "Ge", "Ge", "Ge", "Ge", "Ge", "Ge", "Ge", "Ge", "Ge", "Ge", "Ge", "Ge", "Ge", "Ge", "Ge", "Ge", "Ge", "Ge", "Ge", "Ge", "Ge", "Ge", "Ge", "Ge", "Ge", "Ge", "Ge", "Ge", "Ge", "Ge", "Ge", "Ge", "Ge", "Ge", "Ge", "Ge", "Ge", "Ge", "Ge", "Ge", "Ge", "Ge", "Ge", "Ge", "Pb", "Pb", "Au", "Au", "Au", "Au", "Pb", "Pb", "Au", "Au", "Au", "Au", "Pb", "Pb", "Au", "Au", "Au", "Au", "Pb", "Pb", "Au", "Au", "Au", "Au", "Pb", "Pb", "Au", "Au", "Au", "Au", "Pb", "Pb"], "cartesian_positions_angstrom": [[-7.584, 0.986, -16.517], [-1.548, 0.438, -16.499], [-4.404, 0.994, -16.494], [-10.442, 0.436, -16.474], [-6.008, 3.562, -15.704], [-12.03, 3.549, -15.693], [-9.328, 2.177, -14.495], [-3.325, 4.941, -14.483], [-2.645, 2.058, -14.424], [-8.659, 5.056, -14.413], [-5.978, 0.711, -13.87], [-11.994, 0.733, -13.852], [-10.032, 2.803, -12.137], [-4.009, 4.291, -12.131], [-2.019, 2.829, -12.118], [-8.042, 4.266, -12.114], [-6.017, 2.852, -12.044], [0.003, 4.247, -12.045], [-10.041, 1.4, -10.082], [-1.995, 1.408, -10.077], [-4.021, 0.024, -10.081], [-8.015, 5.691, -10.076], [-6.019, 1.465, -10.014], [0.001, 5.633, -10.013], [-10.026, 2.819, -8.053], [-2.011, 2.821, -8.049], [-4.005, 4.277, -8.055], [-8.031, 4.275, -8.051], [-6.018, 2.861, -8.006], [0.002, 4.235, -8.005], [-2.007, 1.419, -6.02], [-10.033, 1.419, -6.02], [-6.02, 1.419, -6.02], [0.0, 0.0, -6.02], [-8.027, 0.0, -6.02], [-4.013, 0.0, -6.02], [0.0, 4.257, -4.013], [-8.027, 4.257, -4.013], [-4.013, 4.257, -4.013], [-10.033, 2.838, -4.013], [-6.02, 2.838, -4.013], [-2.007, 2.838, -4.013], [-10.033, 1.419, -2.007], [-6.02, 1.419, -2.007], [-2.007, 1.419, -2.007], [-8.027, 0.0, -2.007], [-4.013, 0.0, -2.007], [0.0, 0.0, -2.007], [-8.027, 4.257, 0.0], [-4.013, 4.257, 0.0], [0.0, 4.257, 0.0], [-6.02, 2.838, 0.0], [-2.007, 2.838, 0.0], [-10.033, 2.838, 0.0], [-6.02, 1.419, 2.007], [-2.007, 1.419, 2.007], [-10.033, 1.419, 2.007], [-4.013, 0.0, 2.007], [0.0, 0.0, 2.007], [-8.027, 0.0, 2.007], [-4.013, 4.257, 4.013], [0.0, 4.257, 4.013], [-8.027, 4.257, 4.013], [-2.007, 2.838, 4.013], [-10.033, 2.838, 4.013], [-6.02, 2.838, 4.013], [-2.007, 1.419, 6.02], [-10.033, 1.419, 6.02], [-6.02, 1.419, 6.02], [0.0, 0.0, 6.02], [-8.027, 0.0, 6.02], [-4.013, 0.0, 6.02], [-0.001, 4.234, 8.006], [-6.022, 2.86, 8.006], [-4.009, 4.273, 8.051], [-8.034, 4.275, 8.055], [-10.03, 2.819, 8.051], [-2.013, 2.818, 8.054], [-0.004, 5.628, 10.015], [-6.022, 1.463, 10.016], [-4.027, 5.689, 10.076], [-10.048, 1.4, 10.075], [-8.02, 0.019, 10.081], [-2.002, 1.397, 10.082], [-0.005, 4.237, 12.043], [-6.026, 2.851, 12.043], [-10.024, 2.818, 12.116], [-4.001, 4.263, 12.113], [-8.037, 4.283, 12.129], [-2.013, 2.801, 12.137], [-0.042, 0.723, 13.85], [-6.069, 0.71, 13.87], [-3.38, 5.049, 14.411], [-9.388, 2.055, 14.419], [-8.727, 4.938, 14.475], [-2.712, 2.165, 14.49], [-0.014, 3.537, 15.695], [-6.025, 3.566, 15.701], [-1.603, 0.428, 16.474], [-10.5, 0.427, 16.49], [-7.64, 0.986, 16.492], [-4.465, 0.979, 16.51], [-9.049, 3.549, 17.449], [-3.028, 3.555, 17.453], [0.032, 2.089, 18.289], [-6.101, 2.144, 18.557], [-0.088, 4.951, 18.567], [-5.997, 5.004, 18.302], [-9.042, 0.716, 19.435], [-3.022, 0.707, 19.434], [-7.532, 3.772, 20.368], [-1.511, 3.301, 20.368], [-10.54, 3.541, 20.37], [-4.52, 3.533, 20.379], [-6.008, 0.709, 21.305], [0.009, 0.71, 21.306], [-9.059, 4.996, 22.444], [-2.932, 4.953, 22.17], [-8.956, 2.135, 22.178], [-3.04, 2.091, 22.457], [-5.998, 3.54, 23.294], [0.021, 3.558, 23.293]]}, "structure_relaxed_in_r2scan": {"lattice_angstrom": [[0.0, 5.676, 0.0], [-12.04, 0.0, 0.0], [-2.929, -0.009, 40.584]], "species": ["Au", "Au", "Au", "Au", "Pb", "Pb", "Au", "Au", "Au", "Au", "Pb", "Pb", "Ge", "Ge", "Ge", "Ge", "Ge", "Ge", "Ge", "Ge", "Ge", "Ge", "Ge", "Ge", "Ge", "Ge", "Ge", "Ge", "Ge", "Ge", "Ge", "Ge", "Ge", "Ge", "Ge", "Ge", "Ge", "Ge", "Ge", "Ge", "Ge", "Ge", "Ge", "Ge", "Ge", "Ge", "Ge", "Ge", "Ge", "Ge", "Ge", "Ge", "Ge", "Ge", "Ge", "Ge", "Ge", "Ge", "Ge", "Ge", "Ge", "Ge", "Ge", "Ge", "Ge", "Ge", "Ge", "Ge", "Ge", "Ge", "Ge", "Ge", "Ge", "Ge", "Ge", "Ge", "Ge", "Ge", "Ge", "Ge", "Ge", "Ge", "Ge", "Ge", "Ge", "Ge", "Ge", "Ge", "Ge", "Ge", "Pb", "Pb", "Au", "Au", "Au", "Au", "Pb", "Pb", "Au", "Au", "Au", "Au", "Pb", "Pb", "Au", "Au", "Au", "Au", "Pb", "Pb", "Au", "Au", "Au", "Au", "Pb", "Pb", "Au", "Au", "Au", "Au", "Pb", "Pb"], "cartesian_positions_angstrom": [[-7.583, 1.013, -16.444], [-1.542, 0.407, -16.432], [-4.419, 0.984, -16.462], [-10.466, 0.436, -16.443], [-5.992, 3.458, -15.514], [-12.018, 3.631, -15.494], [-9.237, 2.151, -14.422], [-3.218, 4.954, -14.419], [-2.776, 2.078, -14.389], [-8.8, 5.027, -14.385], [-6.004, 0.575, -13.774], [-12.022, 0.843, -13.754], [-10.006, 2.804, -12.098], [-3.988, 4.286, -12.101], [-2.023, 2.798, -12.09], [-8.04, 4.293, -12.093], [-6.016, 2.852, -12.091], [0.004, 4.234, -12.086], [-10.045, 1.392, -10.057], [-1.992, 1.389, -10.05], [-4.027, 0.021, -10.059], [-8.01, 5.699, -10.051], [-6.018, 1.474, -10.032], [0.002, 5.616, -10.03], [-10.03, 2.831, -8.046], [-2.009, 2.832, -8.043], [-4.011, 4.262, -8.045], [-8.028, 4.26, -8.042], [-6.018, 2.849, -8.011], [0.001, 4.242, -8.009], [-2.007, 1.419, -6.02], [-10.033, 1.419, -6.02], [-6.02, 1.419, -6.02], [0.0, 0.0, -6.02], [-8.027, 0.0, -6.02], [-4.013, 0.0, -6.02], [0.0, 4.257, -4.013], [-8.027, 4.257, -4.013], [-4.013, 4.257, -4.013], [-10.033, 2.838, -4.013], [-6.02, 2.838, -4.013], [-2.007, 2.838, -4.013], [-10.033, 1.419, -2.007], [-6.02, 1.419, -2.007], [-2.007, 1.419, -2.007], [-8.027, 0.0, -2.007], [-4.013, 0.0, -2.007], [0.0, 0.0, -2.007], [-8.027, 4.257, 0.0], [-4.013, 4.257, 0.0], [0.0, 4.257, 0.0], [-6.02, 2.838, 0.0], [-2.007, 2.838, 0.0], [-10.033, 2.838, 0.0], [-6.02, 1.419, 2.007], [-2.007, 1.419, 2.007], [-10.033, 1.419, 2.007], [-4.013, 0.0, 2.007], [0.0, 0.0, 2.007], [-8.027, 0.0, 2.007], [-4.013, 4.257, 4.013], [0.0, 4.257, 4.013], [-8.027, 4.257, 4.013], [-2.007, 2.838, 4.013], [-10.033, 2.838, 4.013], [-6.02, 2.838, 4.013], [-2.007, 1.419, 6.02], [-10.033, 1.419, 6.02], [-6.02, 1.419, 6.02], [0.0, 0.0, 6.02], [-8.027, 0.0, 6.02], [-4.013, 0.0, 6.02], [-0.005, 4.244, 8.014], [-6.024, 2.848, 8.015], [-4.015, 4.261, 8.047], [-8.033, 4.262, 8.05], [-10.035, 2.832, 8.047], [-2.013, 2.83, 8.051], [-0.007, 5.616, 10.039], [-6.027, 1.474, 10.04], [-4.035, 5.697, 10.061], [-10.054, 1.392, 10.06], [-8.02, 0.02, 10.068], [-2.001, 1.393, 10.069], [-0.013, 4.234, 12.097], [-6.033, 2.851, 12.1], [-10.026, 2.8, 12.105], [-4.009, 4.291, 12.108], [-8.06, 4.288, 12.119], [-2.043, 2.802, 12.119], [-0.03, 0.834, 13.779], [-6.052, 0.58, 13.795], [-3.269, 5.03, 14.404], [-9.288, 2.066, 14.405], [-8.833, 4.942, 14.448], [-2.812, 2.154, 14.452], [-0.063, 3.622, 15.533], [-6.084, 3.462, 15.551], [-1.609, 0.427, 16.475], [-10.527, 0.403, 16.459], [-7.652, 0.984, 16.488], [-4.488, 1.009, 16.472], [-9.098, 3.523, 17.299], [-3.07, 3.574, 17.3], [0.042, 2.171, 18.16], [-6.103, 2.075, 18.556], [-0.079, 5.021, 18.566], [-5.976, 4.926, 18.166], [-9.034, 0.657, 19.377], [-3.007, 0.759, 19.373], [-7.514, 3.802, 20.304], [-1.492, 3.286, 20.304], [-10.525, 3.544, 20.324], [-4.508, 3.534, 20.327], [-5.991, 0.658, 21.242], [0.022, 0.755, 21.252], [-9.031, 4.918, 22.462], [-2.886, 5.022, 22.049], [-8.906, 2.069, 22.059], [-3.006, 2.174, 22.467], [-5.914, 3.524, 23.32], [0.098, 3.568, 23.325]]}}, {"contact_face": "(110)", "contact_strains_percent": [-0.2, -0.2], "area_angstrom2": 45.6, "formula": "Au18Ge52Pb8", "electron_barrier_eV": 0.67, "hole_barrier_eV": -0.02, "interface_energy_J_per_m2": 0.54, "k_mesh": [6, 4, 1], "largest_force_eV_per_angstrom": 0.094, "relaxation_settled": true, "thickest_mixed_layer_angstrom": 0.0, "contact_atoms": 26, "contact_atoms_over_3.6_angstrom_from_the_semiconductors": 16, "structure_from_the_learned_potential": {"lattice_angstrom": [[0.0, 5.676, 0.0], [-8.027, 0.0, 0.0], [3.805, -2.172, 39.032]], "species": ["Au", "Au", "Au", "Au", "Pb", "Pb", "Au", "Au", "Au", "Ge", "Ge", "Ge", "Ge", "Ge", "Ge", "Ge", "Ge", "Ge", "Ge", "Ge", "Ge", "Ge", "Ge", "Ge", "Ge", "Ge", "Ge", "Ge", "Ge", "Ge", "Ge", "Ge", "Ge", "Ge", "Ge", "Ge", "Ge", "Ge", "Ge", "Ge", "Ge", "Ge", "Ge", "Ge", "Ge", "Ge", "Ge", "Ge", "Ge", "Ge", "Ge", "Ge", "Ge", "Ge", "Ge", "Ge", "Ge", "Ge", "Ge", "Ge", "Ge", "Au", "Pb", "Au", "Au", "Pb", "Au", "Au", "Au", "Au", "Pb", "Pb", "Au", "Au", "Au", "Au", "Pb", "Pb"], "cartesian_positions_angstrom": [[-6.596, 2.391, -17.035], [-2.61, 5.311, -17.008], [-5.658, 5.358, -16.238], [-1.091, 1.679, -15.921], [-3.923, 2.711, -15.549], [-0.184, 4.335, -15.235], [-3.57, 5.467, -14.309], [-6.303, 1.493, -14.232], [-1.007, 0.707, -13.329], [-6.072, 2.887, -12.213], [-3.954, 4.202, -12.204], [-1.942, 2.707, -12.075], [-0.08, 4.339, -12.028], [-6.012, 1.454, -10.143], [-4.009, 5.648, -10.142], [-2.014, 1.418, -9.991], [0.008, 0.019, -9.986], [-6.002, 2.811, -8.063], [-4.028, 4.285, -8.065], [-2.022, 2.856, -8.012], [0.019, 4.24, -8.014], [-6.02, 1.419, -6.02], [-2.007, 1.419, -6.02], [-4.013, 0.0, -6.02], [0.0, 0.0, -6.02], [-4.013, 4.257, -4.013], [0.0, 4.257, -4.013], [-2.007, 2.838, -4.013], [-6.02, 2.838, -4.013], [-2.007, 1.419, -2.007], [-6.02, 1.419, -2.007], [0.0, 0.0, -2.007], [-4.013, 0.0, -2.007], [0.0, 4.257, 0.0], [-4.013, 4.257, 0.0], [-6.02, 2.838, 0.0], [-2.007, 2.838, 0.0], [-6.02, 1.419, 2.007], [-2.007, 1.419, 2.007], [-4.013, 0.0, 2.007], [0.0, 0.0, 2.007], [-4.013, 4.257, 4.013], [0.0, 4.257, 4.013], [-2.007, 2.838, 4.013], [-6.02, 2.838, 4.013], [-2.007, 1.419, 6.02], [-6.02, 1.419, 6.02], [0.0, 0.0, 6.02], [-4.013, 0.0, 6.02], [-4.028, 4.23, 8.007], [-1.988, 2.847, 8.031], [-6.042, 2.816, 8.042], [-8.015, 4.288, 8.066], [-4.021, 0.012, 9.966], [-2.001, 1.397, 10.02], [-6.029, 1.443, 10.096], [-0.006, 5.643, 10.148], [-3.944, 4.341, 12.01], [-2.091, 2.678, 12.13], [-5.989, 2.869, 12.137], [-0.062, 4.178, 12.207], [-3.089, 0.564, 13.531], [-6.055, 1.02, 14.286], [-0.518, 5.102, 14.504], [-1.23, 2.299, 14.698], [-3.964, 3.691, 15.036], [-7.005, 3.165, 16.151], [-2.511, 0.287, 16.388], [-4.79, 1.743, 17.332], [-4.847, 4.607, 17.732], [-1.761, 3.16, 17.696], [-7.676, 0.313, 17.464], [-6.77, 3.057, 19.073], [-2.965, 0.496, 19.177], [-0.745, 4.64, 20.318], [-0.82, 1.762, 20.52], [-5.956, 0.404, 20.43], [-3.839, 3.254, 20.501]]}, "structure_relaxed_in_r2scan": {"lattice_angstrom": [[0.0, 5.676, 0.0], [-8.027, 0.0, 0.0], [3.859, -2.216, 38.998]], "species": ["Au", "Au", "Au", "Au", "Pb", "Pb", "Au", "Au", "Au", "Ge", "Ge", "Ge", "Ge", "Ge", "Ge", "Ge", "Ge", "Ge", "Ge", "Ge", "Ge", "Ge", "Ge", "Ge", "Ge", "Ge", "Ge", "Ge", "Ge", "Ge", "Ge", "Ge", "Ge", "Ge", "Ge", "Ge", "Ge", "Ge", "Ge", "Ge", "Ge", "Ge", "Ge", "Ge", "Ge", "Ge", "Ge", "Ge", "Ge", "Ge", "Ge", "Ge", "Ge", "Ge", "Ge", "Ge", "Ge", "Ge", "Ge", "Ge", "Ge", "Au", "Pb", "Au", "Au", "Pb", "Au", "Au", "Au", "Au", "Pb", "Pb", "Au", "Au", "Au", "Au", "Pb", "Pb"], "cartesian_positions_angstrom": [[-6.474, 2.334, -16.936], [-2.635, 5.334, -16.945], [-5.608, 5.289, -16.233], [-1.06, 1.734, -15.975], [-3.883, 2.711, -15.355], [-0.189, 4.414, -15.272], [-3.575, 5.418, -14.241], [-6.313, 1.46, -14.197], [-1.036, 0.722, -13.323], [-6.098, 2.889, -12.188], [-3.982, 4.188, -12.121], [-1.967, 2.707, -12.076], [-0.111, 4.323, -12.065], [-6.026, 1.454, -10.13], [-4.019, 5.656, -10.112], [-2.018, 1.411, -9.993], [0.001, 0.018, -10.01], [-6.009, 2.816, -8.06], [-4.035, 4.277, -8.055], [-2.025, 2.856, -8.02], [0.015, 4.24, -8.027], [-6.02, 1.419, -6.02], [-2.007, 1.419, -6.02], [-4.013, 0.0, -6.02], [0.0, 0.0, -6.02], [-4.013, 4.257, -4.013], [0.0, 4.257, -4.013], [-2.007, 2.838, -4.013], [-6.02, 2.838, -4.013], [-2.007, 1.419, -2.007], [-6.02, 1.419, -2.007], [0.0, 0.0, -2.007], [-4.013, 0.0, -2.007], [0.0, 4.257, 0.0], [-4.013, 4.257, 0.0], [-6.02, 2.838, 0.0], [-2.007, 2.838, 0.0], [-6.02, 1.419, 2.007], [-2.007, 1.419, 2.007], [-4.013, 0.0, 2.007], [0.0, 0.0, 2.007], [-4.013, 4.257, 4.013], [0.0, 4.257, 4.013], [-2.007, 2.838, 4.013], [-6.02, 2.838, 4.013], [-2.007, 1.419, 6.02], [-6.02, 1.419, 6.02], [0.0, 0.0, 6.02], [-4.013, 0.0, 6.02], [-4.024, 4.232, 8.013], [-1.994, 2.833, 8.048], [-6.04, 2.827, 8.03], [-8.026, 4.271, 8.056], [-4.04, 0.015, 9.968], [-1.994, 1.38, 10.047], [-6.036, 1.465, 10.09], [0.01, 5.642, 10.123], [-3.955, 4.333, 12.012], [-2.083, 2.723, 12.139], [-6.002, 2.877, 12.123], [-0.06, 4.219, 12.187], [-3.075, 0.532, 13.462], [-6.014, 0.93, 14.227], [-0.533, 5.128, 14.491], [-1.293, 2.291, 14.646], [-3.979, 3.687, 15.037], [-7.048, 3.031, 16.137], [-2.479, 0.257, 16.444], [-4.755, 1.843, 17.439], [-4.866, 4.685, 17.7], [-1.743, 3.185, 17.654], [-7.622, 0.291, 17.373], [-6.745, 3.164, 19.101], [-3.029, 0.595, 19.259], [-0.777, 4.624, 20.263], [-0.742, 1.737, 20.461], [-6.006, 0.453, 20.409], [-3.815, 3.322, 20.494]]}}], "notes_on_the_results": {"notes": ["at hole barriers under 0.02 eV the Fermi level is inside r²SCAN's own valence band, whose holes may hold the barrier up"]}, "run_times": ["structure search with the learned potential PET-MAD, 2 runs (78 to 122 atoms): 404 to 883 s each on 16 vCPUs (AMD EPYC).", "r²SCAN relaxation in our DFT code, 2 runs (78 to 122 atoms): 97 to 204 s each on 16 vCPUs (AMD EPYC, Intel Xeon).", "r²SCAN single point in our DFT code (122 atoms): 475 s on 16 vCPUs (AMD EPYC).", "r²SCAN single point in our DFT code (78 atoms): 148 s on 16 vCPUs (AMD EPYC)."]}